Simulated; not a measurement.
{"formula": "Y2SiO5", "space_group": "Pnma", "property": "relaxed structure and formation energy", "method": {"name": "r²SCAN", "program": "dft", "known_error": "On oxides and halides in our tests, it missed measured formation enthalpies by 0.07 eV per atom and volumes by 1% on average. Its competing phases and elements may have used any of our builds. Put on one zero, their energies agreed within 0.13 meV per atom in nine of ten, but about one magnetic run in fifty ended in another state."}, "notes": ["A learned potential took the relaxation's first steps, and DFT finished it. No distortion of lower symmetry was looked for, except any that an order of spins or orbitals brings, so the crystal may be unstable against one.", "The hull is built from a list of measured and predicted phases of these elements, in the same method. Most of those were relaxed by a learned potential and then loosely by DFT, which in a few left the potential's cell as it was.", "In our tests the cohesive energies of 22 transition metals missed by 0.4 eV per atom on average, and a compound carries its elements' errors in proportion.", "A label such as Y1 counts that element's sites, in the structure's order.", "The formation energy is relative to hcp Y (ferromagnetic in r²SCAN, unlike the real metal; the moments lower that metal by about 40 meV per Y atom), diamond Si and O₂ molecules.", "The gap in r²SCAN is typically 20 to 30% too narrow, by our tests."], "structure": {"cell": {"a": 10.12, "b": 3.651, "c": 10.704}, "sites": [["Y", "4c", 0.0999, 0.25, 0.214], ["Y", "4c", 0.1395, 0.25, 0.5527], ["Si", "4c", 0.1827, 0.25, 0.8719], ["O", "4c", 0.0249, 0.25, 0.8436], ["O", "4c", 0.2228, 0.25, 0.0247], ["O", "4c", 0.2662, 0.25, 0.7342], ["O", "4c", 0.2772, 0.25, 0.3744], ["O", "4c", 0.4902, 0.25, 0.1055]], "relaxed_in": "r²SCAN", "before_relaxation": {"source": "a calculated one from the Alexandria database", "space_group": "Pnma", "cell": {"a": 10.222, "b": 3.684, "c": 10.825}, "sites": [["Y", "4c", 0.1001, 0.25, 0.2151], ["Y", "4c", 0.1396, 0.25, 0.5519], ["Si", "4c", 0.1824, 0.25, 0.8715], ["O", "4c", 0.0249, 0.25, 0.8429], ["O", "4c", 0.2221, 0.25, 0.0243], ["O", "4c", 0.2659, 0.25, 0.7338], ["O", "4c", 0.2754, 0.25, 0.374], ["O", "4c", 0.4898, 0.25, 0.1054]]}}, "values": {"formation_energy_eV_per_atom": -3.575, "energy_above_hull_meV_per_atom": 80, "cohesive_energy_eV_per_atom": 6.96, "band_gap_eV": 5.0, "gap_is_direct": false, "least_direct_gap_eV": 5.17, "density_g_per_cm3": 4.8, "volume_Å3_per_atom": 12.36, "magnetic_order": "none", "dimensions_of_bonding": 3, "is_polar": false, "nearest_neighbours_Å": {"Si–O": 1.63, "Y–O": 2.23}, "neighbours": {"Y1 and Y2": "7 O at 2.23 to 2.48 Å", "Si": "5 O at 1.63 to 1.87 Å [SiO₅ square pyramid]", "O1": "1 Si at 1.63 Å and 2 Y at 2.30 Å", "O2 and O3": "1 Si at 1.69 to 1.70 Å and 3 Y at 2.28 to 2.38 Å", "O4": "2 Si at 1.87 Å (155° apart) and 2 Y at 2.36 and 2.48 Å", "O5": "4 Y (1 at 2.23, 1 at 2.27 and 2 at 2.32 Å)"}, "shortest_distances_of_other_pairs_Å": {"Y–Si": 3.21, "Y–Y": 3.55, "Si–Si": 3.65}, "lowest_mixture_of_other_formulas": [{"formula": "Y2Si2O7", "space_group": "C2/m", "share_of_atoms": 0.688, "formation_energy_eV_per_atom": -3.505, "structure_is_from": "the Materials Project"}, {"formula": "Y2O3", "space_group": "Ia-3", "share_of_atoms": 0.312, "formation_energy_eV_per_atom": -3.871, "structure_is_from": "the Materials Project"}], "energy_above_that_mixture_meV_per_atom": 44}, "measured": ["Measured on Y2SiO5 (phase not stated): density 4.44 g/cm³.", "Measured on Y2SiO5 (C2/c): density 4490 kg/m³ (I2/a setting).", "Measured on Y2SiO5 (phase not stated): density 4.49 g/cm³.", "Measured on Y2SiO5 (C2/c): formation enthalpy -2868 kJ/mol (high-temperature drop solution calorimetry).", "Measured on Y2SiO5 (C2/c): optical gap 6.69 eV (8 K).", "Measured on Y2SiO5 (C2/c): volume 13.32 Å³/atom (diffraction).", "Measured on Y2SiO5 (C2/c): volume 13.83 Å³/atom (diffraction)."], "notes_on_the_results": {"notes": ["Through its 7 O, Y1 shares edges with 5 Y and 2 Si, and corners with 2 Y and 3 Si. Through its 7 O, Y2 shares edges with 7 Y and 2 Si, and corners with 2 Y and 1 Si. Through its 5 O, Si shares edges with 4 Y, and corners with 4 Y and 2 Si (Si–O–Si 155°).", "The crystal lies 80 meV per atom above another structure of this formula, a measured one (COD 1542007) in space group C2/c. That structure has a formation energy of −3.656 eV per atom and 13.4 Å³ per atom, and is listed with 32 atoms in its primitive cell. On its own mesh of k-points, that structure's gap is 5.4 eV in r²SCAN.", "No moments survive from a start with parallel spins.", "The band gap is indirect, from a point near k = (0.08, 0.43, 0.02) to Γ. The least direct gap lies at a point near k = (0, 0.39, 0). Here k is in the reciprocal axes of the conventional cell."]}, "run_times": {"relaxation_and_ground_state": ["The learned potential PET-MAD, first guess at the structure, which DFT may not use (32 atoms): 13 s on 4 vCPUs (Intel Xeon).", "r²SCAN single point, 2 runs (32 atoms): 11 s (32 k-points, spin-polarised) and 11 s (96 k-points) on 16 vCPUs (AMD EPYC).", "r²SCAN relaxation (32 atoms, 32 k-points, 5 steps): 11 s on 16 vCPUs (AMD EPYC).", "r²SCAN single point with band energies, 3 runs (32 atoms, 32 k-points): from 9 s (bands at 15 k-points) to 16 s (bands at 67 k-points) on 16 vCPUs (AMD EPYC), summing to 36 s.", "Together these used 19 vCPU-minutes."]}}